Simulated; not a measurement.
{"formula": "NiB", "space_group": "Pnma", "property": "phonon spectrum", "method": {"name": "harmonic phonons by finite displacements in r²SCAN", "program": "The DFT code for the forces and phonopy 4.13 for the interpolation, with our own scripts for the force constants and sums", "known_error": "In our tests on crystals that r²SCAN makes metals without moments, the entropy at 298 K was typically 2% from the measured one and at worst 13% too low (13 crystals), the highest optical frequency at Γ, without any longitudinal shift, typically 4% and at worst 14% (14), and the zone's boundary wasn't tested."}, "notes": ["The force constants are from frozen waves at 18 distinct wavevectors, on a superlattice that is at least 10 Å across.", "The electrons are smeared by 0.15 eV, which weakens any anomaly that comes from the Fermi surface.", "The sums over the modes are given whether or not the crystal survives to each temperature, and leave out anharmonicity, thermal expansion and the electrons' part.", "The k-points can move a metal's low modes far: in our tests a denser mesh raised one by half in one metal, and made a large imaginary one real in another.", "An instability that the Fermi surface causes between the calculated wavevectors could be missed, as could a weak one to a uniform strain.", "The Debye temperature is that of a Debye spectrum with the same mean frequency, and can lie far from the usual one, which rests on the sound waves.", "The dispersion's lines are in the reciprocal axes of the conventional cell, and run from Γ up to the wave that doubles the primitive cell. A point with * is interpolated, which is least sure for the lowest branches, and can make a real mode imaginary.", "Wavevectors q are in the reciprocal axes of the conventional cell."], "caution": "The crystal's structure or ground state is in some doubt; see the notes after the results.", "values": {"has_imaginary_modes": false, "highest_frequency_cm-1": 792, "optical_frequencies_at_gamma_cm-1": [175, 180, 190, 204, 225, 235, 235, 241, 263, 418, 420, 465, 475, 498, 503, 546, 569, 620, 624, 790, 792], "frequencies_at_zone_boundary_cm-1": {"q = (1/2, 0, 0)": [117, 117, 118, 118, 175, 175, 221, 221, 223, 223, 260, 260, 421, 421, 471, 471, 512, 512, 528, 528, 633, 633, 791, 791], "q = (0, 0, 1/2)": [132, 132, 153, 153, 188, 188, 200, 200, 210, 210, 256, 256, 410, 410, 485, 485, 504, 504, 556, 556, 615, 615, 775, 775], "q = (1/2, 0, 1/2)": [138, 138, 168, 168, 181, 181, 190, 190, 222, 222, 252, 252, 417, 417, 486, 486, 520, 520, 552, 552, 599, 599, 782, 782], "q = (0, 1/2, 0)": [138, 138, 180, 180, 195, 195, 205, 205, 236, 236, 244, 244, 469, 469, 476, 476, 504, 504, 516, 516, 724, 724, 729, 729], "q = (0, 1/2, 1/2)": [152, 152, 162, 162, 202, 202, 204, 204, 240, 240, 279, 279, 476, 476, 485, 485, 509, 509, 513, 513, 724, 724, 765, 765], "q = (1/2, 1/2, 0)": [157, 157, 157, 157, 208, 208, 208, 208, 236, 236, 236, 236, 470, 470, 470, 470, 508, 508, 508, 508, 726, 726, 726, 726], "q = (1/2, 1/2, 1/2)": [159, 159, 159, 159, 209, 209, 209, 209, 264, 264, 264, 264, 480, 480, 480, 480, 514, 514, 514, 514, 746, 746, 746, 746]}, "dispersion_cm-1": {"(ζ, 0, 0)": {"ζ = 0": [0, 0, 0, 175, 180, 190, 204, 225, 235, 235, 241, 263, 418, 420, 465, 475, 498, 503, 546, 569, 620, 624, 790, 792], "ζ = 1/8*": [31, 32, 54, 171, 174, 190, 207, 225, 232, 234, 245, 263, 418, 420, 466, 474, 496, 507, 544, 563, 623, 625, 790, 792], "ζ = 1/4*": [62, 63, 104, 159, 159, 192, 213, 224, 228, 230, 251, 263, 419, 421, 469, 473, 494, 513, 539, 549, 628, 628, 790, 792], "ζ = 3/8*": [91, 92, 137, 140, 149, 189, 217, 223, 224, 225, 257, 262, 420, 421, 470, 472, 499, 520, 528, 536, 632, 632, 790, 791], "ζ = 1/2": [117, 117, 118, 118, 175, 175, 221, 221, 223, 223, 260, 260, 421, 421, 471, 471, 512, 512, 528, 528, 633, 633, 791, 791]}, "(0, ζ, 0)": {"ζ = 0": [0, 0, 0, 175, 180, 190, 204, 225, 235, 235, 241, 263, 418, 420, 465, 475, 498, 503, 546, 569, 620, 624, 790, 792], "ζ = 1/8*": [57, 57, 101, 172, 181, 196, 197, 224, 232, 237, 241, 258, 431, 438, 462, 472, 500, 502, 540, 563, 621, 628, 785, 791], "ζ = 1/4": [106, 112, 155, 161, 181, 197, 211, 219, 223, 241, 242, 247, 450, 457, 469, 479, 501, 504, 526, 547, 627, 656, 770, 787], "ζ = 3/8*": [134, 147, 159, 168, 182, 205, 208, 222, 229, 231, 241, 247, 460, 463, 469, 491, 501, 506, 514, 529, 668, 696, 752, 766], "ζ = 1/2": [138, 138, 180, 180, 195, 195, 205, 205, 236, 236, 244, 244, 469, 469, 476, 476, 504, 504, 516, 516, 724, 724, 729, 729]}, "(0, 0, ζ)": {"ζ = 0": [0, 0, 0, 175, 180, 190, 204, 225, 235, 235, 241, 263, 418, 420, 465, 475, 498, 503, 546, 569, 620, 624, 790, 792], "ζ = 1/8*": [43, 46, 84, 169, 183, 198, 201, 219, 223, 233, 254, 259, 418, 419, 468, 479, 497, 501, 549, 565, 618, 626, 789, 791], "ζ = 1/4": [80, 87, 144, 164, 189, 192, 204, 210, 215, 229, 243, 263, 416, 417, 476, 489, 495, 497, 554, 557, 613, 627, 784, 786], "ζ = 3/8*": [110, 122, 147, 177, 179, 195, 196, 206, 212, 221, 241, 263, 412, 413, 484, 488, 497, 503, 554, 558, 611, 623, 778, 779], "ζ = 1/2": [132, 132, 153, 153, 188, 188, 200, 200, 210, 210, 256, 256, 410, 410, 485, 485, 504, 504, 556, 556, 615, 615, 775, 775]}}, "density_of_states": {"bin_width_cm-1": 40, "percent_of_modes": [0, 1, 2, 9, 13, 15, 10, 0, 0, 0, 3, 11, 13, 6, 0, 4, 2, 2, 2, 7]}, "mean_frequency_cm-1": 381, "mean_frequency_by_element_cm-1": {"Ni": 208, "B": 555}, "debye_temperature_of_the_mean_frequency_K": 732, "widest_gap_cm-1": 131, "branch_groups": [{"branches": 12, "range_cm-1": [0, 279], "kinetic_energy_percent": {"Ni": 96}}, {"branches": 8, "range_cm-1": [410, 569], "kinetic_energy_percent": {"B": 95}}, {"branches": 4, "range_cm-1": [599, 792], "kinetic_energy_percent": {"B": 99}}], "zero_point_energy_meV_per_atom": 70.9, "vibrational_free_energy_meV_per_atom": {"50 K": 71, "100 K": 70, "200 K": 62, "298 K": 48, "600 K": -32, "1000 K": -193}, "vibrational_entropy_J_per_K_mol_atoms": {"50 K": 0.6, "100 K": 3.5, "200 K": 10.9, "298 K": 17.5, "600 K": 32.3, "1000 K": 44.3}, "isochoric_heat_capacity_J_per_K_mol_atoms": {"50 K": 1.9, "100 K": 7.1, "200 K": 14.4, "298 K": 18.5, "600 K": 22.9, "1000 K": 24.2}, "isochoric_specific_heat_at_298_K_J_per_g_K": 0.533, "mean_on_site_force_constant_N_per_m": {"Ni": 168, "B": 208}, "rms_displacement_along_one_axis_at_298_K_Å": {"Ni": 0.065, "B": 0.067}, "rms_displacement_along_one_axis_at_0_K_Å": {"Ni": 0.039, "B": 0.056}, "rms_displacement_by_axis_at_298_K_Å": {"Ni": {"a": 0.066, "b": 0.068, "c": 0.06}, "B": {"a": 0.071, "b": 0.062, "c": 0.068}}}, "measured": ["Measured on NiB (Cmcm): heat capacity 34.63 J/(mol K) (298.15 K).", "Measured on NiB (Cmcm): standard entropy 30.1 J/(mol K) (298 K).", "Measured on NiB (Cmcm): standard entropy 30.13 J/(mol K) (298.15 K)."], "structure": {"cell": {"a": 5.458, "b": 2.955, "c": 3.93}, "sites": [["Ni", "4c", 0.1793, 0.25, 0.1171], ["B", "4c", 0.0342, 0.25, 0.6165]], "relaxed_in": "r²SCAN", "starting_structure": "a calculated one from the Alexandria database"}, "ground_state": {"method": "r²SCAN", "program": "dft", "energy_above_hull_meV_per_atom": 10, "magnetic_order": "none"}, "notes_on_the_results": {"notes": ["The zone's boundary is listed only where a wave doubles the cell. The softest mode there has 91% of its kinetic energy on Ni, and moves the atoms mostly along b. Ni moves furthest.", "The remaining notes are on the crystal's structure and ground state.", "Another structure of this formula, a measured one (COD 9008947) in space group Cmcm, lies 8 meV per atom below the crystal."]}, "run_times": {"this_property": ["r²SCAN single point (8 atoms, 1,728 k-points): 25 s on 4 vCPUs (Intel Xeon).", "r²SCAN single point, 70 runs: from 18 s (8 atoms, 1,728 k-points) to 3.9 min (32 atoms, 432 k-points) on 16 vCPUs, summing to 98 min.", "phonopy, phonon spectrum and thermal properties from given force constants (8 atoms): 2 s on 4 vCPUs (AMD EPYC).", "phonopy, phonon density of states from given force constants (8 atoms): 2 s on 4 vCPUs (AMD EPYC).", "phonopy, phonon dispersion from given force constants (8 atoms): 2 s on 4 vCPUs (AMD EPYC).", "Together these used 26 vCPU-hours."]}}